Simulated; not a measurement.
{"formula": "SrLaON", "space_group": "Pmma", "property": "lattice thermal conductivity", "of": {"temperature_K": 300}, "method": {"name": "the phonons' Boltzmann equation with three-phonon, four-phonon and isotope scattering, and wave-like tunnelling between branches, on forces from r²SCAN", "program": "The DFT code, phono3py 4.13 and FourPhonon 1.3, with our own scripts for the force constants", "known_error": "In our test of r²SCAN near 300 K on 44 crystals that are bonded in three dimensions, it lay typically 13% above single crystals' measured values and 50% above polycrystals', and one in ten was off by a factor of 2."}, "notes": ["The conductivity is a mean over directions, for the perfect lattice as it is at 0 K, whether or not that survives to this temperature.", "The force constants were fitted to the forces in 140 randomly displaced supercells, with Born charges found by perturbation theory with r²SCAN.", "The strongest bonds set the cubic forces' share, which says little of a loosely held atom.", "The carriers' medians are weighted by the heat that each mode carries, and that of the free path needn't be the product of the other two. These medians follow whichever modes still carry the heat, so more scattering can raise them.", "Branches are counted from the lowest at each wavevector.", "The phonons' mesh has 1,287 wavevectors, and a listed mode's share of the heat is that of all its equivalent wavevectors together. The modes nearest Γ also stand for the longer waves that the mesh misses, so their shares, and those of the lowest frequencies, depend on the mesh.", "Tunnelling between branches is in the conductivity, and is left out of the shares of the heat and of the medians.", "The crystal is taken as perfectly ordered, and any mixing of its elements on one kind of site, as in a solid solution, would usually lower the conductivity, and greatly if their masses differ widely.", "Wavevectors q are in the reciprocal axes of the conventional cell.", "The remaining notes are on the crystal's structure and ground state.", "The gap in r²SCAN is typically 20 to 30% too narrow, by our tests."], "values": {"conductivity_W_per_m_K": 11, "conductivity_by_axis_W_per_m_K": {"a": 15, "b": 8.8, "c": 8.1}, "isotopically_pure_conductivity_W_per_m_K": 11, "conductivity_in_100_nm_grains_W_per_m_K": 6.0, "conductivity_by_axis_within_one_100_nm_grain_W_per_m_K": {"a": 8.8, "b": 4.7, "c": 4.6}, "frequency_below_which_heat_is_carried_in_100_nm_grains_cm-1": {"50%": 69, "90%": 172}, "percent_of_heat_by_the_lowest_three_branches_in_100_nm_grains": 62, "lattice_thermal_diffusivity_mm2_per_s": 6.0, "isochoric_heat_capacity_MJ_per_m3_K": 1.77, "heat_carriers": {"median_free_path_nm": 72, "median_speed_km_per_s": 2.7, "median_lifetime_ps": 24, "percent_of_heat_capacity_that_carries_half_the_heat": 1.5}, "frequency_below_which_heat_is_carried_cm-1": {"50%": 51, "90%": 141}, "percent_of_heat_by_frequency_cm-1": {"0 to 20": 14, "20 to 40": 25, "40 to 60": 21, "60 to 80": 15, "80 to 100": 7, "100 to 120": 3, "120 to 140": 5, "140 to 160": 3, "160 to 180": 2, "180 to 200": 1, "over 200": 4}, "percent_of_heat_by_branch": {"1": 33, "2": 28, "3": 16, "4": 5, "5": 2, "6": 2, "7 to 24": 13}, "modes_that_carry_the_most_heat": [{"branch": 2, "at": "q = (0, 1/13, 0)", "equivalent_wavevectors": 2, "frequency_cm-1": 18, "speed_km_per_s": 3.2, "lifetime_ps": 440, "percent_of_heat": 3.2}, {"branch": 1, "at": "q = (1/11, 1/13, 1/9)", "equivalent_wavevectors": 8, "frequency_cm-1": 19, "speed_km_per_s": 2.9, "lifetime_ps": 140, "percent_of_heat": 2.5}, {"branch": 2, "at": "q = (1/11, 0, 0)", "equivalent_wavevectors": 2, "frequency_cm-1": 19, "speed_km_per_s": 3.2, "lifetime_ps": 310, "percent_of_heat": 2.4}, {"branch": 2, "at": "q = (0, 0, 1/9)", "equivalent_wavevectors": 2, "frequency_cm-1": 15, "speed_km_per_s": 2.8, "lifetime_ps": 440, "percent_of_heat": 2.3}, {"branch": 2, "at": "q = (0, 1/13, 1/9)", "equivalent_wavevectors": 4, "frequency_cm-1": 24, "speed_km_per_s": 3.0, "lifetime_ps": 190, "percent_of_heat": 2.1}, {"branch": 2, "at": "q = (1/11, 0, 1/9)", "equivalent_wavevectors": 4, "frequency_cm-1": 21, "speed_km_per_s": 3.0, "lifetime_ps": 180, "percent_of_heat": 1.9}, {"branch": 1, "at": "q = (1/11, 0, 0)", "equivalent_wavevectors": 2, "frequency_cm-1": 17, "speed_km_per_s": 2.9, "lifetime_ps": 280, "percent_of_heat": 1.8}, {"branch": 3, "at": "q = (1/11, 1/13, 1/9)", "equivalent_wavevectors": 8, "frequency_cm-1": 50, "speed_km_per_s": 5.1, "lifetime_ps": 27, "percent_of_heat": 1.5}], "heat_capacity_weighted_anharmonic_linewidth_percent_of_frequency": 2.6, "cubic_forces_at_classical_thermal_displacements_percent_of_harmonic": 16, "four_phonon_percent_of_heat_carrying_phonons_scattering": 7, "tunnelling_percent_of_conductivity": 2}, "structure": {"cell": {"a": 5.213, "b": 4.547, "c": 7.022}, "sites": [["Sr", "2e", 0.25, 0, 0.1787], ["La", "2f", 0.25, 0.5, 0.6779], ["O", "2e", 0.25, 0, 0.8217], ["N", "2f", 0.25, 0.5, 0.3483]], "relaxed_in": "r²SCAN", "starting_structure": "a calculated one from the Open Quantum Materials Database"}, "ground_state": {"method": "r²SCAN", "program": "dft", "energy_above_hull_meV_per_atom": 91, "magnetic_order": "none"}, "notes_on_the_results": {"notes": ["The conductivity would be 8% higher without four-phonon scattering, and 4% lower in the relaxation-time approximation.", "Our own correction for the longest sound waves, which phono3py's mesh samples poorly, gives 10% of the conductivity.", "The grains' walls are taken to scatter every phonon. The conductivity in grains includes 0.21 W/(m K) of tunnelling, which was calculated again with the walls' scattering added to the modes' widths. The values by axis within one grain include tunnelling.", "By the fitted force constants, the lowest optical mode at Γ is 64 cm⁻¹, moving the atoms mostly along b, with 60% of its kinetic energy on La and 29% on Sr; and the lowest mode of the waves that double the cell, at q = (0, 1/2, 1/2), is 34 cm⁻¹, moving the atoms mostly along c, with 77% of its kinetic energy on La and 12% on Sr. Under 40 cm⁻¹ the fit can be off by tens of cm⁻¹, and can hide a weak instability. A mode can be low because its atoms are heavy, so these shares needn't show which atom is held most loosely.", "A separate calculation of its harmonic spectrum, by frozen waves, found no imaginary mode at its own wavevectors."]}, "run_times": {"this_property": ["Drawing of randomly displaced supercells: 1 s on 4 vCPUs (AMD EPYC).", "r²SCAN single point, 108 runs: from 11 s (24 atoms, 12 k-points) to 45 s (40 atoms, 2×2×2 k-mesh) on 4 vCPUs (Intel Xeon), summing to 49 min.", "r²SCAN single point, 36 runs: from 8 s (40 atoms, 9 k-points) to 34 s (40 atoms, 3×3×3 k-mesh) on 16 vCPUs (Intel Xeon), summing to 8.1 min.", "r²SCAN DFPT permittivity and Born charges with their ground state (8 atoms, 144 k-points, further k-points of its own for the field's response): 17 s on 16 vCPUs (Intel Xeon).", "phono3py and FourPhonon, phonon Boltzmann transport with three-phonon scattering and randomly sampled four-phonon processes, after a fit of force constants to given forces (8 atoms, 1,287 three-phonon q-points): 3.2 min on 16 vCPUs (Intel Xeon).", "Together these used 6.4 vCPU-hours."]}}